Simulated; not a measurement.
{"material": "amorphous Co₆₀Fe₂₉P₁₁", "nominal_atomic_percent": {"Co": 60.0, "Fe": 29.0, "P": 11.0}, "how_its_cells_were_made": "The learned potential PET-OMat-S 1.0 cooled 4 melts of about 100 atoms (starting temperature 1700 K) at 18 to 57 K/ps, with its pressure corrected to DFT's, to 45% of their starting temperature, and then to 300 K in a few ps. VASP, in r²SCAN at one k-point, with collinear spin from a ferromagnetic start, then relaxed each glass's atoms and volume at 0 K. So fast a quench leaves more disorder than a real glass has, and the composition may really crystallise or unmix.", "cell": "Number 2 of 4. One cell's values scatter about the glass's.", "atoms_in_the_cell": {"Co": 61, "Fe": 29, "P": 11}, "structure": {"method": "A learned potential's quench, relaxed in r²SCAN by VASP.", "cubic_cell_side_angstrom": 10.455, "positions_angstrom": {"Co": [[8.35, 9.78, 5.5], [3.75, 5.08, 0.52], [9.21, 8.24, 7.48], [4.1, 1.42, 9.17], [5.95, 9.89, 5.1], [7.32, 6.86, 0.53], [9.03, 3.44, 6.03], [6.77, 4.6, 8.29], [5.99, 0.53, 0.56], [10.44, 5.29, 5.56], [7.17, 7.65, 5.39], [1.75, 8.97, 0.48], [4.47, 0.44, 6.7], [3.26, 2.63, 6.66], [7.32, 2.59, 1.53], [8.35, 5.93, 6.61], [4.47, 5.28, 7.02], [9.86, 2.97, 1.1], [1.28, 3.04, 5.23], [8.18, 4.74, 2.11], [4.81, 10.28, 2.81], [5.24, 6.11, 9.33], [8.3, 4.09, 10.17], [1.57, 0.63, 5.06], [0.34, 4.31, 9.78], [1.81, 0.86, 7.5], [9.99, 9.91, 3.5], [3.18, 6.88, 5.0], [4.85, 7.1, 1.16], [6.53, 6.43, 2.78], [8.79, 0.15, 7.9], [0.69, 3.56, 7.46], [0.95, 7.31, 6.37], [8.68, 7.43, 2.34], [2.03, 2.92, 0.49], [3.21, 7.32, 9.83], [3.59, 9.69, 4.66], [5.61, 8.42, 9.52], [4.79, 2.86, 0.81], [2.15, 5.19, 6.45], [1.09, 8.67, 8.53], [1.91, 5.01, 3.96], [2.48, 9.18, 6.53], [7.65, 2.89, 3.99], [2.03, 10.2, 2.81], [7.88, 6.85, 8.83], [5.2, 8.06, 3.73], [8.41, 1.23, 10.29], [0.03, 1.88, 9.28], [1.39, 8.53, 4.41], [5.78, 4.1, 3.16], [6.45, 2.63, 9.7], [4.07, 5.88, 3.0], [10.45, 6.28, 8.23], [10.38, 6.03, 3.22], [6.65, 4.01, 5.81], [2.0, 0.49, 9.82], [3.29, 1.7, 3.98], [9.65, 8.0, 10.27], [6.47, 8.86, 1.59], [9.59, 1.43, 4.74]], "Fe": [[1.11, 1.99, 2.97], [8.19, 2.47, 8.14], [3.62, 9.51, 8.58], [2.02, 6.24, 1.58], [5.6, 5.95, 4.96], [7.29, 0.57, 3.4], [4.73, 8.13, 6.36], [2.43, 5.16, 8.88], [3.1, 8.12, 2.69], [5.39, 1.88, 4.92], [4.1, 9.35, 0.7], [8.7, 9.74, 1.41], [7.35, 1.33, 6.15], [3.29, 3.62, 2.5], [0.1, 9.73, 6.23], [3.26, 1.15, 1.41], [8.14, 5.4, 4.34], [6.3, 0.58, 8.58], [0.42, 0.64, 1.13], [7.75, 9.28, 9.7], [9.59, 7.67, 4.84], [6.79, 9.1, 7.33], [0.48, 8.17, 2.2], [6.16, 4.8, 0.66], [5.56, 2.65, 7.32], [4.42, 3.83, 9.08], [9.81, 5.83, 0.83], [3.95, 4.06, 4.97], [9.9, 3.7, 3.69]], "P": [[2.22, 2.75, 8.8], [9.16, 4.58, 8.15], [5.44, 1.91, 2.64], [1.06, 6.87, 10.05], [2.95, 7.16, 7.57], [10.14, 10.06, 9.63], [10.16, 1.6, 6.84], [9.14, 1.5, 2.52], [0.96, 4.26, 1.93], [7.51, 8.81, 3.58], [6.31, 6.65, 7.26]]}}, "density": {"method": "The volume that VASP's r²SCAN gave after the learned potential's quench.", "known_error": "Against 31 measured amorphous metals it was 3% high on average, and its root-mean-square error in a change was 9%.", "g_per_cm3": 8.07}}